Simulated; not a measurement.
{"formula": "CsErZnSe3", "space_group": "Cmcm", "property": "doping limits", "method": {"name": "r²SCAN+rVV10 supercells of the charged native defects, at one k-point, corrected for their size, and set against HSE06's band edges", "program": "VASP 6.6.1, with our DFT code for the band edges and the permittivity, and pydefect 0.10.1 for the correction", "known_error": "Where two crystals' limits differed by 0.75 eV or more, the one with the lower value had reached the higher measured carrier density in 26 of 26 p-type pairs, mostly against three oxides, and 36 of 47 n-type ones, and in wide gaps the limits can be too hopeful by 0.7 eV or more."}, "notes": ["A limit is the Fermi level at which the first of these native defects costs nothing, and says nothing of whether a dopant dissolves or is shallow.", "The remaining notes are on the crystal's structure and ground state.", "Er is calculated as trivalent, with its 4f electrons held in the core, so their moment and levels are left out. Its PAW file is pslibrary's, regenerated with an added f projector that was set by agreement with VASP.", "The gap in r²SCAN+rVV10 is usually too narrow, but the 4f levels that are left out, above all Pr's and Tb's, can really lie inside a wide gap, and make the real one narrower still."], "structure": {"cell": {"a": 4.092, "b": 15.799, "c": 10.8}, "sites": [["Cs", "4c", 0, 0.2587, 0.25], ["Er", "4a", 0, 0, 0], ["Zn", "4c", 0, 0.5407, 0.25], ["Se", "4c", 0, 0.946, 0.25], ["Se", "8f", 0, 0.3817, 0.5564]], "relaxed_in": "r²SCAN+rVV10", "starting_structure": "a measured one from the Crystallography Open Database"}, "values": {"host_band_gap_eV": 3.05, "p_type_limit_above_valence_band_eV": -0.41, "n_type_limit_below_conduction_band_eV": 0.65, "growth_for_these_limits": "the best for each doping"}, "ground_state": {"method": "r²SCAN+rVV10", "program": "our DFT code", "energy_above_hull_meV_per_atom": 0, "magnetic_order_without_4f_moments": "none"}, "notes_on_the_results": {"notes": ["The limits are from vacancies of Cs, Er, Zn and Se; interstitial Cs, Er, Zn and Se; the antisites Se on Cs, Se on Er, Se on Zn, Cs on Se, Er on Se, Er on Cs, Er on Zn, Zn on Se, Zn on Cs, Cs on Er and Zn on Er. Net charges are in brackets, with any spin. With its electrons paired, each is taken at its usual charges, or, if it has none, at growing charges of both signs, up to one that is too great for it, and beyond 4 only as far as its ions' full charges lead. Unpaired electrons are tried where one of those states has a level for them. A listed state needn't be the defect's stable one anywhere in the gap, and at a high charge may include carriers that the host traps beside it. The supercell has 48 atoms, and its images lie 10.0 Å apart. There, at one mean-value k-point, away from Γ, VASP relaxed 127 defect structures with PBEsol, and then, with r²SCAN+rVV10, each defect's best at each charge that it held. A relaxation stops, often at its first step in the second functional, once it is predicted to gain under 4 meV more in the first or 8 meV in the second, and that gain is counted. One that runs out of steps may have up to 50 meV left. The size correction (after Kumagai and Oba) uses a static permittivity of 6.7 to 12.3 by axis.", "Aligned by the mean electrostatic potential, HSE06's valence-band top lies 0.29 eV below r²SCAN+rVV10's, and its conduction-band bottom 0.19 eV above r²SCAN+rVV10's, whose gap is 2.57 eV with the supercell's settings. The 4f electrons of Er are held in the core, so any band edge, level or trapping that they would bring is left out. The chemical potentials are bounded by the crystal's competing phases, calculated in our DFT code with r²SCAN+rVV10 at 0 K. Any lower form of its own formula is ignored.", "p-type limit: −0.41 eV, counted from the valence-band top into the gap, and so inside the band. Only with the Fermi level there would Se on Zn (2+) and interstitial Zn (2+) cost nothing. In a gap this wide, the error in that edge leaves it open whether p-type doping is hindered. This is in the growth that favours p-type doping most, with chemical potentials, counted from the elements at 0 K, of −2.35 eV for Cs, −5.54 eV for Er, −1.73 eV for Zn and −0.12 eV for Se, in equilibrium with solid CsErSe₂ (structure by analogy) and solid Cs₂Se₃ from the Materials Project. The limit depends on how stable solid CsErSe₂ really is, for which only a predicted structure was used.", "In that growth, with the Fermi level at the valence-band top, the formation energies, in the order in which the donors would pin it, are 0.81 eV for Se on Zn (2+), 0.81 eV for interstitial Zn (2+), 1.55 eV for Cs on Se (3+), 1.08 eV for the Se vacancy (2+), 0.57 eV for Se on Er (+), 2.10 eV for interstitial Er (3+), 1.70 eV for Er on Cs (2+), 0.95 eV for Er on Zn (+), 1.05 eV for Se on Zn (+, spin 1/2), 2.43 eV for Cs on Se (2+, spin 1/2), 6.94 eV for Er on Se (5+), 6.45 eV for Er on Se (4+, spin 1/2), 1.65 eV for interstitial Cs (+), 1.67 eV for Se on Cs (+), 3.54 eV for Zn on Se (2+), 3.70 eV for interstitial Er (2+, spin 1/2), 2.06 eV for Zn on Cs (+), 6.39 eV for Er on Se (3+), 2.16 eV for the Se vacancy (+, spin 1/2), 2.23 eV for interstitial Zn (+, spin 1/2), 3.42 eV for Cs on Se (+), 7.69 eV for Er on Se (2+, spin 1/2), 3.89 eV for Er on Cs (+, spin 1/2), 4.62 eV for Zn on Se (+, spin 1/2) and 9.06 eV for Er on Se (+). Where a defect costs more at a greater charge, by these energies it never takes that charge with the Fermi level in the gap. Se on Zn (2+) has 4 Se at 2.39 to 2.66 Å, where Zn had 4 Se at 2.42 to 2.54 Å, and lies 0.3 Å off the site.", "n-type limit: 0.65 eV, counted from the conduction-band bottom into the gap. With the Fermi level there, the Zn vacancy (2−) costs nothing. This is in the growth that favours n-type doping most, with chemical potentials, counted from the elements at 0 K, of −1.61 eV for Cs, −2.81 eV for Er, 0.00 eV for Zn and −1.86 eV for Se, in equilibrium with elemental Zn, solid CsErSe₂ (structure by analogy) and solid CsEr₃Se₅ from the Materials Project.", "In that growth, with the Fermi level at the conduction-band bottom, the formation energies, in the order in which the acceptors would pin it, are −1.29 eV for the Zn vacancy (2−), −0.25 eV for the Cs vacancy (−), −0.49 eV for the Er vacancy (3−), 0.56 eV for Se on Cs (3−), 0.27 eV for Zn on Er (−), 0.72 eV for Zn on Er (2−, spin 1/2), 0.94 eV for Cs on Er (2−), 1.15 eV for the Se vacancy (2−), 1.24 eV for the Er vacancy (2−, spin 1/2), 1.87 eV for Se on Er (3−), 2.01 eV for Zn on Se (3−, spin 1/2), 2.83 eV for Se on Er (4−, spin 1/2), 1.54 eV for Se on Cs (2−, spin 1/2), 3.90 eV for Se on Er (5−), 1.77 eV for Zn on Se (2−), 2.18 eV for interstitial Se (2−), 1.44 eV for the Se vacancy (−, spin 1/2), 3.26 eV for Se on Er (2−, spin 1/2), 6.56 eV for Er on Se (3−, spin 1), 2.20 eV for Zn on Se (−, spin 1/2), 2.39 eV for Se on Cs (−), 2.59 eV for interstitial Se (−, spin 1/2), 6.15 eV for Er on Se (2−, spin 1/2), 3.33 eV for Cs on Er (−, spin 1/2), 4.18 eV for Cs on Se (−), 4.46 eV for Se on Er (−) and 5.80 eV for Er on Se (−, spin 1). Where a defect costs more at a greater charge, by these energies it never takes that charge with the Fermi level in the gap. Around the Zn vacancy (2−), its 4 nearest Se (at first 2.42 to 2.54 Å away) move about 0.1 Å outwards.", "HSE06 often falls short in a gap this wide. DD-RSH-CAM, a hybrid whose exact exchange follows the crystal's screening in r²SCAN, puts the band edges 3.6 eV apart, by our DFT code and without spin–orbit coupling. With its edges in place of HSE06's, the same defects would give a p-type limit of −0.04 eV and an n-type limit of 0.88 eV. In our tests on four oxides and nitrides, published n-type limits lay within about 0.2 eV of DD-RSH-CAM's, and three p-type ones between the two hybrids'.", "Se on Cs (3+), Se on Cs (2+), Se on Er (3+), Se on Er (2+), Se on Zn (4+), Se on Zn (3+), Zn on Se (4+) and Zn on Se (3+) are left out, since each doesn't hold that charge here, and takes electrons from the valence band or from distant atoms. Cs on Se (3−), Cs on Se (2−) and Zn on Se (4−) are left out, since each doesn't hold that charge here, and gives electrons to the conduction band or to distant atoms. Whether a defect holds a charge was tested only in PBEsol or r²SCAN, so a state that is left out might be held with the Fermi level between r²SCAN's band edge and HSE06's. The p-type limit lies beyond r²SCAN's own band edge, so such a state could pin the Fermi level sooner. A hole or an electron in a wide orbital that is made of a band's own states is taken to move with that band's edge from r²SCAN to HSE06. The formation energies above include that change, which is 0.29 eV for Cs on Er (−, spin 1/2), 0.19 eV for Er on Se (2−, spin 1/2) and 0.19 eV for Zn on Er (2−, spin 1/2)."]}, "run_times": {"this_property": ["Our DFT code, r²SCAN single point, 2 runs (12 atoms): 16 s (48 k-points) and 25 s (120 k-points) on 4 vCPUs (Intel Xeon).", "Our DFT code, r²SCAN single point with band energies (12 atoms, 48 k-points, bands at 49 k-points): 9 s on 16 vCPUs (AMD EPYC).", "Our DFT code, r²SCAN single point with band energies (12 atoms, 48 k-points, bands at 8 k-points): 17 s on 4 vCPUs (Intel Xeon).", "Our DFT code, HSE06 single point with band energies (12 atoms, 48 k-points, bands at 1 k-point): 5.4 min on 16 vCPUs (Intel Xeon).", "Our DFT code, r²SCAN single point with band energies (12 atoms, 81 k-points, bands at 4 k-points): 59 s on 4 vCPUs (Intel Xeon).", "Our DFT code, r²SCAN DFPT Γ-point phonons, permittivity and Born charges with their ground state (12 atoms, 81 k-points, 768-point k-mesh for the field's response in a reduced basis): 32 min on 16 vCPUs (Intel Xeon).", "pydefect, finite-size charge corrections, 183 runs: 1 to 4 s each on 4 vCPUs, summing to 6.7 min.", "Our DFT code, r²SCAN DFPT permittivity and Born charges with their ground state (12 atoms, 81 k-points, 768-point k-mesh for the field's response in a reduced basis): 7.6 min on 16 vCPUs (Intel Xeon).", "Our DFT code, RPA@r²SCAN dielectric matrix at one q-point with its ground state (12 atoms, 3 k-points, 1,456 empty bands, 150 eV screening cutoff): 38 s on 16 vCPUs (AMD EPYC).", "Our DFT code, DD-RSH-CAM single point (12 atoms, 48 k-points): 2.2 min on 16 vCPUs (AMD EPYC).", "Our DFT code, DD-RSH-CAM's screened stand-in single point with band energies (12 atoms, 48 k-points, bands at 1 k-point): 3.1 min on 16 vCPUs (Intel Xeon).", "Its runs, timed or not, include those on the perfect crystal, and any on an element, but not those behind its hull of competing phases."]}}